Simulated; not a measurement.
{"property": "capture of carriers at a defect's level", "host": "rutile TiO₂", "formula": "TiO2", "space_group": "P4_2/mnm", "defect": "Co on a site of Ti", "symbol": "Co_Ti", "level": "(0/-1)", "method": "Every value is calculated by DFT, and not measured, in our plane-wave PAW DFT code. Each is under its method's name: the screened hybrid HSE06; DD-r²SCAN, which is r²SCAN with a share of 1/ε∞ = 0.143 of unscreened exact exchange; the middle-range hybrid HISS; or plain r²SCAN, whose gap is too narrow. The cell has 144 sites, on r²SCAN's lattice, with one mean-value k-point and smooth cutoffs centred on 510 eV (HSE06 and HISS) and 540 eV (DD-r²SCAN and r²SCAN). Each charge's start came from a search of many sites, shapes and spins in r²SCAN and HSE06. HSE06 relaxed those starts. To find two states that a downhill path joins, one charge's structure is then given the other charge and relaxed. Each method relaxed both states at those spins, and followed each along the line through the minima, with closed shells kept unpolarised. Lower electronic states were searched for at both minima's structures, and not at the other points. The points take a looser SCF tolerance than the default, which moved a test's energy by under 0.2 meV. Where the carrier leaves its orbital on the defect, the difference of the two curves is extended as a straight line. Levels have Kumagai and Oba's correction (Phys. Rev. B 89, 195205), and count from that method's own band edges. The ions beyond the cell are added, as a second vibration that a point charge displaces, to the relaxation energies, Huang–Rhys factors, light, barriers and cross-sections. Cross-sections follow Alkauskas, Yan and Van de Walle (Phys. Rev. B 90, 075202), on each method's anharmonic curves. All take HSE06's electron–phonon coupling with the bands within 26 meV of the edge, uncorrected for the cell's charge, and a point charge's Sommerfeld factor at HSE06's harmonic mean mass. That analysis is by our own code. There is no spin–orbit coupling, dispersion term, vibrational entropy or narrowing of the gap by vibrations.", "lab_check": {"result": "This kind missed most of the marks that were set before it was compared with measurements. Only its levels passed. The figures are HSE06's, mostly for Si, Ge and GaN, and no gate oxide or silicon nitride was checked.", "levels": "Passed in HSE06 and DD-r²SCAN, and missed in the other two. 55 of 57 were found, and missed by 0.13 eV on average (10% of the gap), and by up to 0.67. DD-r²SCAN's missed by 0.13, HISS's by 0.18 and r²SCAN's by 0.28. Differences within a host missed by 0.14 eV, which is 90% of their mean size, though those over 0.2 eV had the right sign in 93% of pairs. The only three in oxides (Ga₂O₃ and ZnO) were all about 0.4 eV too shallow (34 to 71% of their depth). HSE06's gaps of GaN and AlN are 8% too narrow, and the other hybrids' 5 to 16% too wide. Oxides' gaps may be further off.", "relaxation_energies": "Missed. 20 were too large by 0.17 eV on average (53% of the measured mean), as an offset and not a factor, and the other hybrids' were larger still. In GaN about 0.07 eV of that comes from how the measured ones are defined. Changes within a host were good to 28%, and those over 0.1 eV had the right sign in 96% of pairs. Ten phonon energies were 37% too low, largely as they leave out the ions beyond the cell.", "light": "Missed. All 16 energies were too low, by 0.45 eV on average (17%; DD-r²SCAN's missed by 12% and HISS's by 11%) and by up to 1.3 in ZnO, though changes over 0.2 eV within a host all had the right sign. Ten widths in GaN were within 11% on average, but their order was unreliable.", "cross_sections": "Missed badly. 30 of 44 got a value. The 16 that release under three times their relaxation energy were off by a median factor of 10, and by up to 10⁵. The other 14 were off by a median factor of about 6,000, and by up to 10¹⁰ or more, nearly all too low, as were all 7 at attractive centres.", "barriers": "Missed. The cross-sections' own had a value for only 11, which missed by 0.02 eV on average, or as much as their size. Of the 16 classical barriers on the curves, 8 were under 0.1 eV, and the rest were 0.12 to 2.3 eV. So a high barrier or a small cross-section here doesn't show that the real capture is slow."}, "known_error": "A random sample, of 69 levels of 25 defects, was repeated in HSE06 in a cell about twice as large, at one k-point. In gaps over 2 eV the levels moved by 0.3% of the gap on average, the relaxation energies by 1.5% of their mean and the barriers by 5% of theirs. In narrower gaps those were 1.3%, 7% and 27%, the last mostly in a few cases. Cross-sections typically moved under twofold, but at worst by over 10⁵ (in Ge). By the later, fuller set of those repeats, about one in nine distances between the minima, and one in seven Huang–Rhys factors, moved by 10% or more. Searching 26 crossings in all coordinates changed their barriers by about 20% of their mean, and lowered 5 by over 0.1 eV. In a small cell, VASP's HSE06 repeated 172 sums of the two relaxation energies to 0.3% of their mean in the wider gaps, and to 0.5% in the narrower. In one more it ended in another electronic state, and was 55% higher. A barrier that rests on an extended curve is rough. Searching 47 defects again, with three times the random moves, found a state that was over 0.1 eV lower at 5 of their 154 stable charges (3%), all in oxides.", "definitions": "Q is the mass-weighted distance along the straight line from the higher charge's minimum (x = 0) to the lower's (x = 1). A charge's relaxation energy is its energy at the other's structure above its own minimum. Its phonon energy is from the cell's curvature along Q about that minimum, and its Huang–Rhys factor counts the phonons in its relaxation. A barrier on the curves is the least classical energy at which the two states meet, with the carrier at its band's edge. Tunnelling or a crossing off the line can make a real activation energy far lower, and a repulsive centre's field adds to it. Marcus's is (released − λ)²/4λ, for the mean relaxation energy λ, where the two are within twofold. A capture is inverted if it releases more than the final charge's relaxation energy. Light's energies are vertical ones, between the level and that band's edge. They're given where they lie in the gap and both charges keep the carrier on the defect, and don't show that it glows. A width is at half height, for a Gaussian. It takes one vibration along the line for all those in the cell, and so is narrower than they would give wherever soft and stiff ones both take part. A cross-section is for direct capture by many phonons alone, into one final structure, and is the coefficient over √(3kT/m), with the density-of-states mass. It leaves out capture through excited or hydrogen-like states, other vibrations, Auger capture and light, so a real one can be far larger. The carrier is taken to be in its band, though many oxides trap holes by themselves. A host's atom between the sites, with an empty site beside it, has sometimes just swung aside by about 1 Å, with its bonds whole. A small v is a vacancy.", "notes_with_values_in_HSE06_unless_they_name_another_method": ["This host has a very soft polar vibration, so its values depend more than most on the cell and the lattice.", "In this host HSE06 traps a hole with no defect, about 0.23 eV from its band's edge, and an electron about 0.21 eV from its own. So a defect binds one only by as much as its level is deeper than that.", "Some of these results are doubtful; see the notes after them."], "band_gap_eV": {"HSE06": 3.42, "DD-r²SCAN": 3.47, "HISS": 4.16, "r²SCAN": 2.22}, "level_above_valence_band_eV": {"HSE06": 0.7, "DD-r²SCAN": 0.87, "HISS": 0.82, "r²SCAN": 0.68}, "distance_between_the_minima_u½Å": {"HSE06": 3.57, "DD-r²SCAN": 2.89, "HISS": 2.17, "r²SCAN": 2.07}, "longest_move_of_an_atom_Å": {"HSE06": 0.18, "DD-r²SCAN": 0.17, "HISS": 0.19, "r²SCAN": 0.15}, "part_of_each_relaxation_energy_from_ions_beyond_the_cell_eV": 0.26, "states": [{"charge": 0, "net_spin_μB": 1, "structure_in_HSE06": "One Co lies on a 6-fold site of Ti, with 6 O at 1.86 to 1.90 Å.", "relaxation_energy_eV": {"HSE06": 1.03, "DD-r²SCAN": 0.97, "HISS": 1.11, "r²SCAN": 0.82}, "phonon_energy_meV": {"HSE06": 24, "DD-r²SCAN": 28, "HISS": 41, "r²SCAN": 34}, "Huang_Rhys_factor": {"HSE06": 35.0, "DD-r²SCAN": 28.0, "HISS": 24.0, "r²SCAN": 19.0}}, {"charge": -1, "net_spin_μB": 2, "structure_in_HSE06": "One Co lies on a 6-fold site of Ti, with 6 O at 1.92 to 2.06 Å.", "relaxation_energy_eV": {"HSE06": 1.17, "DD-r²SCAN": 1.09, "HISS": 1.27, "r²SCAN": 0.89}, "phonon_energy_meV": {"HSE06": 27, "DD-r²SCAN": 31, "HISS": 44, "r²SCAN": 37}, "Huang_Rhys_factor": {"HSE06": 37.0, "DD-r²SCAN": 30.0, "HISS": 26.0, "r²SCAN": 20.0}}], "electron_capture": {"reaction": "Co_Ti(0) + e⁻ → Co_Ti(-1)", "centre": "neutral", "energy_released_eV": {"HSE06": 2.72, "DD-r²SCAN": 2.61, "HISS": 3.34, "r²SCAN": 1.54}, "barrier_rests_on_an_extended_curve_in": "HSE06, DD-r²SCAN and HISS", "Marcus's_barrier_eV": {"HSE06": 0.59, "DD-r²SCAN": 0.6, "HISS": 0.97, "r²SCAN": 0.14}, "emitted_light_eV": {"HSE06": 1.55, "DD-r²SCAN": 1.51, "HISS": 2.07, "r²SCAN": 0.65}, "its_width_at_0_K_eV": {"HSE06": 0.5, "DD-r²SCAN": 0.51, "HISS": 0.6, "r²SCAN": 0.5}, "direct_multiphonon_cross_section_at_300_K_cm²": {"HSE06": 1.7e-21, "DD-r²SCAN": 2.2e-21, "HISS": 3.8e-24, "r²SCAN": 2.4e-17}, "its_range_among_the_hybrids_in_decades": 2.8, "in_HSE06": {"coupling_eV_per_u½Å": 0.007, "coupling_taken_at": "Co_Ti(-1)", "Sommerfeld_factor_at_300_K": 1.0, "coefficient_at_300_K_cm³_per_s": 2.1e-14, "cross_section_cm²": {"150 K": 2.6e-22, "450 K": 1.1e-20}, "its_activation_energy_near_300_K_eV": 0.1}}, "hole_capture": {"reaction": "Co_Ti(-1) + h⁺ → Co_Ti(0)", "centre": "attractive", "energy_released_eV": {"HSE06": 0.7, "DD-r²SCAN": 0.87, "HISS": 0.82, "r²SCAN": 0.68}, "barrier_on_the_curves_eV": {"HSE06": 0.03, "DD-r²SCAN": 0.0, "HISS": 0.02, "r²SCAN": 0.01}, "Marcus's_barrier_eV": {"HSE06": 0.04, "DD-r²SCAN": 0.01, "HISS": 0.03, "r²SCAN": 0.01}, "absorbed_light_that_frees_the_carrier_eV": {"HSE06": 1.87, "DD-r²SCAN": 1.96, "HISS": 2.09, "r²SCAN": 1.57}, "doubts_on_the_cross_section": "The coupling along the line is very weak, as it is where symmetry forbids it, so other vibrations, or a band just past the edge, may carry the capture. With the coupling at Co_Ti(-1) instead, HSE06 gives 5e-20 cm². An attractive centre often captures much faster through its hydrogen-like states.", "direct_multiphonon_cross_section_at_300_K_cm²": {"HSE06": 6e-19, "DD-r²SCAN": 1.1e-18, "HISS": 3e-19, "r²SCAN": 5.3e-19}, "its_range_among_the_hybrids_in_decades": 0.6, "in_HSE06": {"coupling_eV_per_u½Å": 0.0002, "coupling_taken_at": "Co_Ti(0)", "Sommerfeld_factor_at_300_K": 1.3, "coefficient_at_300_K_cm³_per_s": 4.3e-12, "cross_section_cm²": {"150 K": 8.1e-19, "450 K": 5e-19}, "its_activation_energy_near_300_K_eV": -0.01}}, "agreement_between_methods": {"the_level_lies": {"in the gap's lower half": "HSE06, DD-r²SCAN, HISS and r²SCAN"}, "the_lower_barrier_on_the_curves_is": {"the hole's": "HSE06, DD-r²SCAN, HISS and r²SCAN"}, "the_electron's_capture_is": {"inverted": "HSE06, DD-r²SCAN, HISS and r²SCAN"}, "the_hole's_capture_is": {"not inverted": "HSE06, DD-r²SCAN, HISS and r²SCAN"}, "range_of_λ_among_the_hybrids_as_percent_of_its_mean": 14}, "atoms_in_HSE06": {"orbital_that_takes_the_carrier": "By Löwdin's projections at x = 0.5 and one k-point, which can make like atoms differ, it has 44% on Co1 (mostly d), 13% on O1 (mostly p) and 11% on O6 (mostly p), and 2% on the half of the atoms that is furthest from the defect.", "bonds_and_near_distances_that_change_most_Å_from_0_to_-1": ["O7–Ti3 2.225 → 1.977", "Ti2–O1 2.085 → 1.869", "O1–Co1 1.858 → 2.057", "O6–Ti1 2.037 → 1.871", "O6–Co1 1.901 → 2.061", "Ti4–O8 2.044 → 1.915"], "columns": "atom | place at x = 0, in Å from the defect's middle | move to x = 1, in Å | moments at x = 0 and 1, in μB | Bader charges likewise", "nearest_atoms": ["Co1 | 0.00 0.00 0.00 | 0.01 0.01 0.00 | 1.02 1.88 | 1.78 1.68", "O1 | -1.31 -1.31 -0.01 | -0.13 -0.13 0.01 | 0.02 0.05 | -1.11 -1.17", "O2 | 0.89 -0.86 -1.43 | 0.02 -0.02 -0.02 | -0.02 -0.02 | -1.11 -1.15", "O3 | -0.85 0.89 -1.43 | -0.01 0.01 -0.02 | -0.02 -0.02 | -1.12 -1.16", "O4 | 0.88 -0.86 1.43 | 0.02 -0.01 0.03 | -0.02 -0.02 | -1.12 -1.16", "O5 | -0.87 0.88 1.43 | -0.01 0.02 0.02 | -0.01 -0.02 | -1.11 -1.15", "O6 | 1.34 1.34 0.01 | 0.13 0.12 -0.01 | 0.01 0.05 | -1.13 -1.17", "Ti1 | 2.26 2.31 -1.54 | 0.05 0.00 0.09 | 0.00 0.01 | 2.45 2.45", "Ti2 | -2.32 -2.33 1.50 | 0.04 0.06 -0.06 | 0.00 0.01 | 2.44 2.45", "O7 | -3.12 -3.12 0.00 | -0.07 -0.07 0.00 | 0.00 0.00 | -1.20 -1.23", "Ti3 | -4.70 -4.70 0.00 | 0.07 0.14 0.01 | 0.00 0.00 | 2.44 2.45", "O8 | -3.70 -5.47 -1.47 | 0.01 -0.01 -0.01 | 0.00 0.00 | -1.22 -1.23", "Ti4 | -2.27 -6.94 -1.48 | -0.08 0.09 0.00 | 0.00 0.00 | 2.46 2.45"]}, "curves_in_HSE06": {"columns": "x | Q in u½Å | the cell's energy in eV above its own minimum, of Co_Ti(0) | of Co_Ti(-1). Brackets mark a point that the curve leaves out, as one charge's electrons are changing their state there or before it, and a dash one that wasn't obtained.", "points": ["-1.38 | -4.93 | 2.649 | –", "-1.08 | -3.85 | 1.444 | –", "-0.76 | -2.71 | 0.641 | (2.667)", "-0.41 | -1.47 | 0.170 | 1.776", "0.00 | 0.00 | 0.000 | 0.914", "0.25 | 0.89 | 0.053 | 0.529", "0.50 | 1.78 | 0.203 | 0.243", "0.75 | 2.68 | 0.443 | 0.063", "1.00 | 3.57 | 0.778 | 0.000", "1.38 | 4.91 | (0.905) | 0.169", "1.69 | 6.05 | – | 0.640", "1.99 | 7.10 | – | 1.443", "2.27 | 8.10 | – | 2.647"]}, "host_crystal": {"primitive_cell_Å": ["0.0000 0.0000 2.9532", "4.5962 0.0000 0.0000", "0.0000 4.5962 0.0000"], "supercell_matrix": [[3, 0, 2], [-3, 2, 0], [-3, 0, 2]], "nearest_image_Å": 12.8, "means_over_directions_in_r²SCAN": {"optical_permittivity": 7.0, "static_permittivity": 562.0, "mean_longitudinal_optical_phonon_meV": 95}, "masses_of_one_band_and_valley_in_HSE06": {"electron": {"density_of_states": 0.89, "harmonic_mean": 0.84}, "hole": {"density_of_states": 2.6, "harmonic_mean": 2.6}}}, "notes_on_the_results": {"notes_with_values_in_HSE06_unless_they_name_another_method": ["The search for starts, in HSE06 or r²SCAN, met a state a little under its own lowest Co_Ti(0), at this charge or another, in which the host had rearranged further or another defect had formed. That state wasn't taken as a start.", "At the other charge's structure Co_Ti(0) has a lower electronic state than the one whose values are given: by 0.15 eV in HSE06 (net spin 3 μB), 0.09 eV in DD-r²SCAN (net spin 1 μB) and 0.13 eV in HISS (net spin 3 μB).", "This Co_Ti(-1) lies 0.13 eV above the lowest that was found at that charge, which has a net spin of 4 μB against this one's 2. The level between the two charges' lowest states is at 0.57 eV from the valence band's edge.", "At its own structure Co_Ti(-1) has a lower electronic state than the one whose values are given: by 0.14 eV in DD-r²SCAN (net spin 0 μB) and 0.24 eV in r²SCAN (net spin 0 μB).", "At the other charge's structure Co_Ti(-1) has a lower electronic state than the one whose values are given: by 0.52 eV in HSE06 (net spin 0 μB), 0.58 eV in DD-r²SCAN (net spin 0 μB), 0.51 eV in HISS (net spin 0 μB) and 0.59 eV in r²SCAN (net spin 0 μB).", "One carrier changes the net spin by only 1 μB, so no single capture joins the two charges' lowest states."]}, "run_times": ["HSE06 relaxation and search for lower electronic states in our DFT code, 4 runs (144 atoms): 48 to 107 s each on one H100.", "HSE06 in our DFT code: both charges' relaxations, the points of both curves, and the searches for lower electronic states (144 atoms): 451 s on one H100.", "HSE06 relaxation of the perfect supercell, and band edges in the primitive cell, in our DFT code (144 atoms): 18 s on one H200.", "HSE06 electron–phonon couplings with the band edges in our DFT code (144 atoms): 214 s on one H100.", "DD-r²SCAN in our DFT code: both charges' relaxations, the points of both curves, and the searches for lower electronic states (144 atoms): 469 s on one H100.", "DD-r²SCAN relaxation of the perfect supercell, and band edges in the primitive cell, in our DFT code (144 atoms): 30 s on one H200.", "HISS in our DFT code: both charges' relaxations, the points of both curves, and the searches for lower electronic states (144 atoms): 512 s on one H100.", "HISS relaxation of the perfect supercell, and band edges in the primitive cell, in our DFT code (144 atoms): 29 s on one H100.", "r²SCAN in our DFT code: both charges' relaxations, the points of both curves, and the searches for lower electronic states (144 atoms): 2,356 s on 32 vCPUs (AMD EPYC 9755).", "r²SCAN relaxation of the perfect supercell, and band edges in the primitive cell, in our DFT code (144 atoms): 14 s on 32 vCPUs (AMD EPYC)."]}